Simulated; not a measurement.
{"formula": "Mn3Si4", "space_group": "I4/mmm", "property": "magnetic ground state among collinear orders", "method": {"name": "r²SCAN", "program": "dft", "known_error": "On metals of V to Ni other than oxides and halides in our tests, it told rightly whether a magnet has a net moment or is an antiferromagnet in 82 of 96, made strong magnets' net moments 14% too large on average, and gave moments to 13 of 22 that have no magnetic order."}, "notes": ["The moments are spins alone, and a site's is that within a sphere whose radius is about 0.4 of its atom's shortest bond.", "A label such as Mn1 counts that element's sites, in the structure's order.", "Moments that are too large can reverse the polarisation's sign, as they do in iron.", "In our tests r²SCAN made most magnetic metals' net moments too large, a few by over half. A weak moment can be several times too large, and even a large one may not be real."], "caution": "Some of these results are doubtful; see the notes after them.", "values": {"magnetic_order": "ferromagnetic", "kind_of_order_is_decided_in_this_method": false, "net_moment_μB_per_formula_unit": 0.81, "magnetisation_T": 0.12, "site_moments_μB": {"Mn1": 0.87, "Si2": -0.04}, "spin_polarisation_at_fermi_level_percent": -85, "list_of_orders": [{"order": "parallel spins", "energy_meV_per_magnetic_atom": 0}, {"order": "spins opposed in none of the Mn1–Mn1 pairs at 2.87 Å and all at 9.41 Å", "energy_meV_per_magnetic_atom": 1.6}, {"order": "spins opposed in 1/4 of the Mn1–Mn1 pairs at 2.87 Å and 1/4 at 9.41 Å", "energy_meV_per_magnetic_atom": 19.3}, {"order": "spins opposed in 1/4 of the Mn1–Mn1 pairs at 2.87 Å and 3/4 at 9.41 Å", "energy_meV_per_magnetic_atom": 19.6}, {"order": "spins opposed in all of the Mn1–Mn1 pairs at 2.87 Å and half at 9.41 Å (0.3 μB on Mn)", "energy_meV_per_magnetic_atom": 69}]}, "structure": {"cell": {"a": 2.875, "c": 18.379}, "sites": [["Mn", "2a", 0, 0, 0], ["Mn", "4e", 0, 0, 0.1504], ["Si", "4e", 0, 0, 0.2894], ["Si", "4e", 0, 0, 0.4277]], "relaxed_in": "r²SCAN", "starting_structure": "a calculated one from the Alexandria database"}, "ground_state": {"method": "r²SCAN", "program": "dft", "energy_above_hull_meV_per_atom": 92}, "notes_on_the_results": {"notes": ["By their coarse meshes of k-points, the list's energies can be several meV off.", "The polarisation is averaged over about 0.1 eV, and is negative since it favours the minority spin.", "The magnetic order is undecided, since the lowest states are too close to rank with confidence. One of them has opposed spins and no net moment, and the values are for another.", "This is the lowest state found from 18 collinear starts. The list's distances and energies, per magnetic atom, are from rougher runs with fewer k-points, on the structure relaxed from parallel spins. With the full k-points, and relaxed only where that promised a gain, the best other state lies 2.0 meV per magnetic atom higher. The list leaves out further states, from +32 up. The atoms that count as magnetic here are 1/3 of the Mn."]}}